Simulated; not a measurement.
{"formula": "Rb2VIBr5", "space_group": "Imm2", "property": "band gap", "method": {"name": "HSE06, without phonons or spin–orbit coupling", "program": "dft", "known_error": "In our tests on 44 magnetic insulators of 3d metals, HSE06 missed the measured gap, mostly an edge of absorption, by 0.7 eV on average, and was usually too wide."}, "notes": ["The least direct gap is taken within one spin.", "Spin–orbit coupling, which is left out, may narrow this gap.", "In our tests on 207 iodides, it took 0.2 eV off the gap in the median, and up to 0.5.", "HSE06 can hold up moments and open a false gap in a compound that is really a metal, as many with one d electron or a mixed valence are.", "HSE06 with spin–orbit coupling isn't set up here for magnets.", "Coordinates of k are in the reciprocal axes of the conventional cell.", "The remaining notes are on the crystal's structure and ground state.", "The ground state's two gaps alone don't show whether spin–orbit coupling has inverted the bands.", "r²SCAN+U+rVV10 can choose the wrong magnetic order, or give one to a crystal that really has none.", "A U can give moments to a compound with one d electron that really has none, as it does the metal SrVO₃, and VO₂, whose ions really pair.", "With a U, an order of the d orbitals can distort a crystal far more than it really does."], "caution": "The crystal's structure or ground state is in some doubt; see the notes after the results.", "values": {"band_gap_eV": 1.13, "gap_type": "indirect", "valence_top_at": "Γ", "conduction_bottom_at": "zone-boundary point k = (0, 0, 1)", "least_direct_gap_eV": 1.25, "least_direct_gap_at": "Γ", "band_gap_with_spin_orbit_eV": null, "sizes_of_the_largest_moments_within_atomic_spheres_μB": {"V": 1.05}}, "structure": {"cell": {"a": 7.35, "b": 7.384, "c": 10.728}, "sites": [["Rb", "2a", 0, 0, 0], ["Rb", "2a", 0, 0, 0.4983], ["V", "2b", 0, 0.5, 0.2453], ["I", "2b", 0, 0.5, 0.5014], ["Br", "2b", 0, 0.5, 0.0113], ["Br", "8e", 0.2371, 0.2623, 0.2497]], "relaxed_in": "r²SCAN+U+rVV10 (U = 1 eV on V)", "starting_structure": "a calculated one from the Alexandria database"}, "ground_state": {"method": "r²SCAN+U+rVV10", "program": "dft", "energy_above_hull_meV_per_atom": 69, "band_gap_eV": 0.3, "band_gap_with_spin_orbit_eV": 0.12, "magnetic_order": "ferromagnetic", "kind_of_order_is_decided_in_this_method": false}, "notes_on_the_results": {"notes": ["Both edges belong to the majority spin.", "The remaining notes are on the crystal's structure and ground state.", "The crystal's structure is within 0.1 Å of space group I4mm.", "The crystal's relaxation began in space group I4mm with 9 atoms in the primitive cell, and didn't keep that symmetry.", "The magnetic order is undecided, since the lowest states are too close to rank with confidence. The spins lie 7.3 Å or more apart and hardly couple, so they would be paramagnetic at all but the lowest temperatures.", "The gap depends on the order: in r²SCAN+U+rVV10 and on the same k-points, another state, with opposed spins and no net moment, has a gap that is 0.14 eV wider."]}, "run_times": {"this_property": ["HSE06 single point with band energies (9 atoms, 3×3×3 k-mesh, bands at 6 k-points, spin-polarised): 27 s on 16 vCPUs (AMD EPYC)."]}}